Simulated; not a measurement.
{"formula": "NiAuAs4", "space_group": "P2_1/c", "property": "band gap", "method": {"name": "HSE06, without phonons or spin–orbit coupling, but for the values that name the coupling", "program": "dft", "known_error": "In our tests HSE06 closed several narrow gaps, of up to 0.3 eV, and an optical one of 0.75 eV. A zero can also be false where the real crystal has a lower symmetry."}, "values": {"band_gap_eV": 0.0, "band_gap_with_spin_orbit_eV": 0.0}, "structure": {"cell": {"a": 5.999, "b": 5.982, "c": 5.987, "beta": 90.22}, "sites": [["Ni", "2a", 0, 0, 0], ["Au", "2d", 0.5, 0, 0.5], ["As", "4e", 0.1009, 0.1271, 0.6277], ["As", "4e", 0.3653, 0.6075, 0.6071]], "relaxed_in": "r²SCAN", "starting_structure": "a guess, made by putting other elements into another crystal's structure, and relaxing or resizing it with learned potentials"}, "ground_state": {"method": "r²SCAN", "program": "dft", "energy_above_hull_meV_per_atom": 30, "band_gap_eV": 0.0, "band_gap_with_spin_orbit_eV": 0.0, "magnetic_order": "none"}, "notes_on_the_results": {"notes": ["When HSE06 is made self-consistent with spin–orbit coupling, there is still no gap."]}, "run_times": {"this_property": ["HSE06 single point with band energies (12 atoms, 90 k-points, bands at 9 k-points): 51 s on 16 vCPUs (AMD EPYC).", "r²SCAN+SOC single point with band energies (12 atoms, 128 k-points, with a search for the band edges over many further k-points): 72 s on 16 vCPUs (AMD EPYC).", "HSE06+SOC single point with band energies (12 atoms, 90 k-points, bands at 3 k-points): 4.6 min on 32 vCPUs (AMD EPYC).", "Together these used 3.0 vCPU-hours."]}}